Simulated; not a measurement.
{"formula": "Zr0.925Ge0.075O2", "space_group": "P2_1/c", "property": "random alloy", "of": {"alloy": "Zr1-xGexO2", "x": 0.075}, "method": {"name": "r²SCAN on a special quasirandom cell of 120 atoms, at 0 K and without the entropy of mixing; the gap is HSE06's without spin–orbit coupling, self-consistent on one k-point, plus what a dense mesh adds in the end members, and with degenerate band edges averaged", "program": "The DFT code, and icet 4.0 for the arrangement", "known_error": "In our tests on crystals other than halides to which it gave 4 to 6 eV, HSE06 missed 14 measured band gaps by 0.4 eV on average, nearly always too narrow, and 28 edges of absorption by as much, either way."}, "notes": ["In our tests two codes' mixing energies differed by up to 1.3 meV per atom, which here would be 0.06 eV in the interaction parameter.", "The cell holds only 3 Ge atoms, so it is a rough stand-in for a random alloy.", "The distances are means over each shared site's 7 nearest atoms.", "Coordinates of k are in the reciprocal axes of the conventional cell."], "caution": "Some of these results are doubtful; see the notes after them.", "structure": {"cell": {"a": 5.133, "b": 5.152, "c": 5.372, "beta": 98.62}, "sites": [[{"Zr": 0.925, "Ge": 0.075}, "4e", 0.2282, 0.0398, 0.2891], ["O", "4e", 0.0492, 0.7462, 0.5396], ["O", "4e", 0.4395, 0.1899, 0.6338]], "relaxed_in": "r²SCAN", "starting_structure": "one between the relaxed ZrO2 and GeO2, both begun in the structure of ZrO2, which is a measured one from the Crystallography Open Database"}, "values": {"band_gap_eV": 5.15, "band_gap_with_spin_orbit_eV": 5.15, "gap_type": null, "bowing_at_this_x_eV": null, "end_members_gaps_in_this_structure_eV": {"ZrO2": 5.21}, "mixing_energy_meV_per_atom": 23.6, "interaction_parameter_eV_per_shared_site": 1.021, "formation_energy_eV_per_atom": -3.571, "density_g_per_cm3": 5.76, "volume_Å3_per_atom": 11.7, "volume_above_vegards_law_percent": 0.9, "mean_nearest_neighbour_distances_Å": {"Zr–O": 2.17, "Ge–O": 2.11}}, "ground_state": {"method": "r²SCAN", "program": "dft", "energy_above_hull_meV_per_atom": 29}, "notes_on_the_results": {"notes": ["The conduction bottom has only 41% of its weight at zone-boundary point k = (0.5, 0, 0), unlike an end member's, so the gap counts as neither direct nor indirect. It may be narrower in a larger cell.", "The bowing has no value, since the end members' structures differ too much. Taken as they stand, the gaps would give 3.97 eV.", "That figure is of the gap from near k = (0.45, 0, 0.14) to zone-boundary point k = (0.5, 0, 0), which is 5.25 eV in ZrO2 and 7.52 in GeO2.", "In the form that it relaxes to, GeO2 has a gap of 3.98 eV.", "GeO2 relaxes far from this structure, into space group Pbcn, and the mixing energy and Vegard's law are taken from that form.", "Among measured and predicted phases the hull is of ZrO2 (P2_1/c) and ZrGeO4 (I4_1/a), and lies 5 meV per atom below those end members.", "The structure is the supercell's average, in ZrO2's symmetry, and the atoms lie up to 0.47 Å from its sites. A learned potential took the relaxation's first steps, and DFT finished it.", "The formation energy is relative to diamond Ge, ω-Zr (lower in r²SCAN than its usual form) and O₂ molecules."]}, "run_times": {"this_property": ["r²SCAN single point, 3 runs (12 atoms): from 8 s (80 k-points) to 20 s (280 k-points) on 4 vCPUs, summing to 39 s.", "r²SCAN relaxation (12 atoms, 72 k-points, 5 steps): 11 s on 4 vCPUs (Intel Xeon).", "r²SCAN single point with band energies (12 atoms, 72 k-points, bands at 148 k-points): 6 s on 16 vCPUs (Intel Xeon).", "r²SCAN single point with band energies, 2 runs (12 atoms, 72 k-points): 5 s (bands at 31 k-points) and 10 s (bands at 10 k-points) on 4 vCPUs (Intel Xeon).", "The learned potential PET-MAD, first guess at the structure, which DFT may not use (12 atoms): 18 s on 4 vCPUs (AMD EPYC).", "r²SCAN single point, 3 runs (12 atoms): from 11 s (80 k-points) to 15 s (80 k-points, spin-polarised) on 4 vCPUs (Intel Xeon), summing to 40 s.", "r²SCAN relaxation, 4 runs (12 atoms): from 9 s (48 k-points, 2 steps) to 14 s (90 k-points, 10 steps) on 4 vCPUs (Intel Xeon), summing to 47 s.", "r²SCAN relaxation, 2 runs: 7 s (12 atoms, 360 k-points, 2 steps) and 1.8 min (120 atoms, 2×2×2 k-mesh, 6 steps) on 16 vCPUs (Intel Xeon).", "r²SCAN single point with band energies, 2 runs: 4 s (12 atoms, 90 k-points, bands at 180 k-points) and 23 s (120 atoms, 1 k-point, bands at 3 k-points) on 16 vCPUs.", "r²SCAN single point with band energies, 3 runs (12 atoms): from 6 s (10 k-points, bands at 4 k-points) to 13 s (90 k-points, bands at 5 k-points) on 4 vCPUs (Intel Xeon), summing to 26 s.", "The learned potential PET-MAD, relaxations of the shaken end members, with the choice of their supercell (120 atoms): 64 s on 4 vCPUs (AMD EPYC).", "HSE06 single point with band energies, 4 runs (12 atoms, bands at 4 k-points): from 9 s (40 k-points) to 30 s (90 k-points) on 16 vCPUs (Intel Xeon), summing to 71 s.", "icet and the learned potential PET-MAD, search for a special quasirandom structure, and its relaxation to start DFT from (120 atoms): 53 s on 4 vCPUs (Intel Xeon).", "r²SCAN+SOC single point with band energies, 2 runs (12 atoms, 10 k-points, bands at 4 k-points): 14 to 16 s each on 4 vCPUs (Intel Xeon).", "HSE06 single point with unfolded bands (120 atoms, 1 k-point, bands at 3 k-points): 14 min on 16 vCPUs (AMD EPYC).", "Together these used 5.1 vCPU-hours.", "Its runs, timed or not, include those on its pure end members."]}}